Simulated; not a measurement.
{"formula": "CaFe2(P2O7)2", "space_group": "P-1", "property": "band gap", "method": {"name": "HSE06, without phonons or spin–orbit coupling", "program": "dft", "known_error": "In our tests on 44 magnetic insulators of 3d metals, HSE06 missed the measured gap, mostly an edge of absorption, by 0.7 eV on average, and was usually too wide."}, "notes": ["The least direct gap is taken within one spin.", "Excitations within a partly filled d shell can absorb light far below this gap.", "Coordinates of k are in the reciprocal axes of the conventional cell.", "The remaining notes are on the crystal's structure and ground state.", "r²SCAN+U can choose the wrong magnetic order, or give one to a crystal that really has none."], "values": {"band_gap_eV": 3.8, "gap_type": "between opposite spins", "valence_top_at": "zone-boundary point k = (0, 0, 0.5)", "conduction_bottom_at": "zone-boundary point k = (0.5, 0.5, 0.5)", "least_direct_gap_eV": 3.9, "least_direct_gap_at": "zone-boundary point k = (0.5, 0.5, 0.5)", "sizes_of_the_largest_moments_within_atomic_spheres_μB": {"Fe": 4.08}}, "structure": {"cell": {"a": 4.794, "b": 7.06, "c": 7.817, "alpha": 89.41, "beta": 88.05, "gamma": 72.41}, "sites": [["Ca", "1a", 0, 0, 0], ["Fe", "1b", 0, 0, 0.5], ["Fe", "1e", 0.5, 0.5, 0], ["P", "2i", 0.0408, 0.3802, 0.2452], ["P", "2i", 0.3852, 0.2189, 0.7112], ["O", "2i", 0.0912, 0.2039, 0.3612], ["O", "2i", 0.1014, 0.6604, 0.9191], ["O", "2i", 0.1842, 0.0863, 0.7224], ["O", "2i", 0.1885, 0.438, 0.6615], ["O", "2i", 0.3188, 0.4331, 0.2076], ["O", "2i", 0.385, 0.8276, 0.4295], ["O", "2i", 0.5071, 0.2289, 0.8902]], "relaxed_in": "r²SCAN+U (U = 2.5 eV on Fe)", "starting_structure": "a guess, made by putting other elements into another crystal's structure, and relaxing or resizing it with learned potentials"}, "ground_state": {"method": "r²SCAN+U", "program": "dft", "energy_above_hull_meV_per_atom": 0, "band_gap_eV": 2.72, "magnetic_order": "ferrimagnetic"}, "notes_on_the_results": {"notes": ["The valence top is in the spin of the negative moments, and the conduction bottom in the other.", "The remaining notes are on the crystal's structure and ground state.", "Its opposed Fe moments are equal, as in an antiferromagnet, and it counts as ferrimagnetic only because no symmetry relates their sites."]}, "run_times": {"this_property": ["HSE06 single point with band energies (21 atoms, 30 k-points, bands at 8 k-points, spin-polarised): 59 s on 16 vCPUs (AMD EPYC)."]}}